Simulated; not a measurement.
{"formula": "MgCd3O4", "space_group": "P-43m", "property": "Seebeck coefficient against doping and temperature", "of": {"carriers": "electrons"}, "method": {"name": "Boltzmann equation at a constant relaxation time, on r²SCAN's bands with spin–orbit coupling", "program": "The DFT code and BoltzTraP2 26.3.1", "known_error": "In our tests on 18 doped crystals with gaps under 1 eV in r²SCAN, it missed 76 measured coefficients by 24 μV/K in the median, and nine in ten by under 100."}, "notes": ["BoltzTraP2 interpolated the bands from 124 k-points that symmetry leaves distinct, and misses further points near the edges by about 1 meV.", "Each mass is that of one parabolic band with as many electrons and the same conductivity or Seebeck coefficient. Those are of the electrons alone, and count the undoped crystal's own among them.", "While one sign of carrier conducts, the coefficient depends on how the relaxation time changes with energy, and not on its length. The second set of values has scattering in proportion to the density of states, which in doped crystals missed measurements by more, nearly always falling short, and sometimes had the wrong sign.", "The highest power factor is sought among the dopings of 10¹⁷ to 10²¹ per cm³ that give the coefficient the carriers' own sign, and leave the Fermi level within 0.5 eV of the gap.", "Doping only moves the Fermi level in the static crystal's bands, which is crude at 10²¹ per cm³. Phonon drag and polarons are left out, and whether the crystal can be so doped or so heated isn't calculated.", "The remaining notes are on the crystal's structure and ground state.", "The gap of an oxide of Zn, Cd, In or tetravalent Sn in r²SCAN is often half the real one."], "caution": "Some of these results are doubtful; see the notes after them.", "values": {"net_doping_per_cm3": [1e+18, 1e+19, 1e+20, 1e+21], "seebeck_coefficient_microvolt_per_K": {"300 K": [-278, -111, -32, null], "600 K": [-371, -186, -63, null], "900 K": [-363, -238, -93, null]}, "seebeck_coefficient_with_scattering_by_density_of_states_microvolt_per_K": {"300 K": [-224, -71, -11, null], "600 K": [-312, -132, -25, null], "900 K": [-331, -177, -43, null]}, "conductivity_over_relaxation_time_1e18_per_ohm_m_s": {"300 K": [0.14, 1.3, 9.9, null], "600 K": [0.13, 1.2, 9.7, null], "900 K": [0.18, 1.2, 9.5, null]}, "undoped_seebeck_coefficient_microvolt_per_K": {"600 K": -546, "900 K": -350}, "undoped_seebeck_coefficient_with_scattering_by_density_of_states_microvolt_per_K": {"600 K": -611, "900 K": -377}, "undoped_conductivity_over_relaxation_time_1e18_per_ohm_m_s": {"600 K": 0.0043, "900 K": 0.11}, "undoped_carriers_of_each_sign_per_cm3": {"600 K": 3e+16, "900 K": 8.8e+17}, "fermi_level_above_the_conduction_band_bottom_eV": {"300 K": [-0.01, 0.08, 0.34, null], "600 K": [-0.09, 0.05, 0.33, null], "900 K": [-0.16, 0.0, 0.31, null]}, "conductivity_mass_in_electron_masses": {"300 K": [0.2, 0.21, 0.28, null], "600 K": [0.22, 0.23, 0.29, null], "900 K": [0.24, 0.24, 0.3, null]}, "seebeck_mass_in_electron_masses": {"300 K": [0.18, 0.19, 0.23, null], "600 K": [0.19, 0.2, 0.23, null], "900 K": [0.2, 0.21, 0.24, null]}, "highest_power_factor_over_relaxation_time_1e10_W_per_m_K2_s": {"300 K": 1.7, "600 K": 4.6, "900 K": 8.5}, "doping_at_that_power_factor_per_cm3": {"300 K": 7e+18, "600 K": 2e+19, "900 K": 5e+19}, "seebeck_coefficient_at_that_power_factor_microvolt_per_K": {"300 K": -134, "600 K": -132, "900 K": -130}, "gap_of_these_bands_eV": 0.86}, "structure": {"cell": {"a": 4.938}, "sites": [["Mg", "1a", 0, 0, 0], ["Cd", "3c", 0, 0.5, 0.5], ["O", "4e", 0.2315, 0.2315, 0.2315]], "relaxed_in": "r²SCAN", "starting_structure": "a calculated one from the Alexandria database"}, "ground_state": {"method": "r²SCAN", "program": "dft", "energy_above_hull_meV_per_atom": 110, "magnetic_order": "none"}, "notes_on_the_results": {"notes": ["The undoped crystal's own electrons and holes change the coefficient by 10 μV/K or more up to 10¹⁸ per cm³ at 900 K, and the second set's often at heavier doping and lower temperature too. Those values hang on the gap, and on giving electrons and holes the same relaxation time. r²SCAN usually makes a gap too narrow. HSE06 gives these bands a gap of 1.83 eV.", "The bands have a gap of 0.86 eV, against a gap of 0.86 eV without spin–orbit coupling.", "Within 0.3 eV of their bottom, the conduction bands have minima at Γ (one valley).", "The undoped values hang on the gap, and the coefficient above all on the assumption that electrons and holes have the same relaxation time. At 600 K they hold only for a perfect crystal, since a real one's defects can outnumber so few carriers. At 600 K the coefficient can be tens of μV/K off, since the sums count no state over 18 kT from the Fermi level. At 300 K the gap is too wide for the sums to give them.", "A null Seebeck coefficient at one doping is where the Fermi level would lie over 0.5 eV beyond the gap, which wasn't calculated.", "The remaining notes are on the crystal's structure and ground state.", "Another structure of this formula, one built by analogy with a form of CaCd₃O₄, in space group Cmmm, lies 49 meV per atom below the crystal."]}, "run_times": {"this_property": ["r²SCAN+SOC single point with band energies, 2 runs (8 atoms, 256 k-points): 9 s (bands at 28 k-points) and 15 s (bands at 116 k-points) on 16 vCPUs (AMD EPYC).", "r²SCAN+SOC single point with band energies (8 atoms, 256 k-points, bands at 8 k-points): 15 s on 4 vCPUs (AMD EPYC).", "BoltzTraP2, band interpolation and Boltzmann transport (8 atoms, 18 bands, 124 irreducible k-points): 6 s on 4 vCPUs (AMD EPYC).", "BoltzTraP2, band interpolation and search for valleys (8 atoms, 18 bands, 124 irreducible k-points): 4 s on 4 vCPUs (AMD EPYC).", "Together these used 8.1 vCPU-minutes."]}}